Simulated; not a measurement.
{"formula": "Y2IrAl7Ge4", "space_group": "P-42_1m", "property": "Mössbauer parameters", "of": {"nucleus": "193Ir"}, "method": {"name": "r²SCAN", "program": "dft", "known_error": "These runs use's own PAW data, which differ from the ground state's."}, "notes": ["Spin–orbit coupling is left out, which can move the gradients at and beside Ir. In our tests it moved some heavy elements' by next to nothing, and Bi's in Bi₂Se₃ by over half."], "values": {"sites": {"Ir": {"isomer_shift_mm_per_s": 1.17, "quadrupole_splitting_mm_per_s": 2.33, "Vzz_1e21_V_per_m2": 15.1, "asymmetry": 0, "Vzz_axis": "along c"}}}, "structure": {"cell": {"a": 5.908, "c": 15.253}, "sites": [["Y", "4d", 0, 0, 0.262], ["Ir", "2a", 0, 0, 0], ["Al", "2c", 0, 0.5, 0.3546], ["Al", "4e", 0.2066, 0.7066, 0.5721], ["Al", "4e", 0.2436, 0.7436, 0.9116], ["Al", "4e", 0.2569, 0.7569, 0.089], ["Ge", "2c", 0, 0.5, 0.1929], ["Ge", "2c", 0, 0.5, 0.7949], ["Ge", "4e", 0.28, 0.78, 0.4119]], "relaxed_in": "r²SCAN", "starting_structure": "a guess, made by putting other elements into another crystal's structure, and relaxing or resizing it with learned potentials"}, "ground_state": {"method": "r²SCAN", "program": "dft", "energy_above_hull_meV_per_atom": 19, "magnetic_order": "none"}, "notes_on_the_results": {"notes": ["The parameters are for atoms at rest. Velocities are for the γ ray of 73 keV. The splitting has the sign of eQVzz, for the ground level's tabulated quadrupole moment Q of +751 mb (Stone, IAEA, INDC(NDS)-0833, 2021).", "By Löwdin's projections in the DFT code, Ir's d orbitals hold 8.29 electrons, and dxy + dx²−y² − (dxz + dyz)/2 − dz² is 0.00, with z along the axis of Vzz. These counts move charge from anions to cations, so they compare only between sites with like neighbours, and to about 0.03 electron. A positive imbalance makes Vzz more positive, but uneven p orbitals, which aren't counted, often outweigh it.", "The isomer shift is against Ir metal, from the density at the nucleus by a straight line that is fitted to the measured shifts of 7 sites. So few sites make the known error itself unsure, and five of them are complex ions, which we calculated in salts of our own choice."]}, "run_times": {"this_property": ["r²SCAN single point with electric field gradients (28 atoms, 196 k-points): 3.6 min on 4 vCPUs (Intel Xeon).", "r²SCAN single point with electric field gradients on a coarser k-mesh as a check (28 atoms, 100 k-points): 2.0 min on 4 vCPUs (Intel Xeon).", "r²SCAN single point (28 atoms, 196 k-points): 28 s on 16 vCPUs (AMD EPYC).", "Together these used 30 vCPU-minutes."]}}